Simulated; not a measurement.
{"formula": "CsCaCl3", "space_group": "Pm-3m", "property": "formation and cohesive energy", "units": {"formation energy": "eV per atom", "cohesive energy": "eV per atom"}, "notes": ["These energies are for 0 K, without zero-point motion, and without spin–orbit coupling unless their method names it.", "A method without structure_from relaxed the crystal itself. Its time sums all of its runs on this crystal, with any search of magnetic orders. A method with structure_from starts from that ground state, whose runs its time leaves out, and so does one with relaxed_again_from, which then relaxes the crystal by its own method. Runs on elements and free atoms, which many crystals share, are mostly left out too. Machines differ, so like runs' times can differ severalfold. K-points are counted before symmetry."], "calculated": {"the local density approximation": [{"method": "LDA", "program": "our DFT code", "notes": ["Its PAW files were made for PBE, and in tests two programs' LDA formation energies typically differed by 0.01 eV per atom, and by 0.02 in oxides."], "values": {"formation energy": -2.513}, "vCPU_hours": 0.043, "longest_run": "Our DFT code, LDA single point with band energies (5 atoms, 54 k-points, bands at 36 k-points): 10 s on 4 vCPUs (AMD EPYC)"}], "GGAs": [{"method": "BLYP", "program": "our DFT code", "values": {"formation energy": -2.405}, "vCPU_hours": 0.058, "longest_run": "Our DFT code, BLYP relaxation (5 atoms, 256 k-points, 2 steps): 11 s on 4 vCPUs (AMD EPYC)"}, {"method": "PBE", "program": "VASP 6.6.1", "values": {"formation energy": -2.325}}, {"method": "PBE", "program": "our DFT code", "values": {"formation energy": -2.332}, "vCPU_hours": 0.041, "longest_run": "Our DFT code, PBE single point with band energies (5 atoms, 54 k-points, bands at 36 k-points): 11 s on 4 vCPUs (AMD EPYC)"}, {"method": "PBEsol", "program": "our DFT code", "values": {"formation energy": -2.354}, "vCPU_hours": 0.044, "longest_run": "Our DFT code, PBEsol single point with band energies (5 atoms, 54 k-points, bands at 36 k-points): 8 s on 4 vCPUs (Intel Xeon)"}, {"method": "PBEsol", "program": "VASP 6.6.1", "values": {"formation energy": -2.348}}, {"method": "revPBE", "program": "our DFT code", "values": {"formation energy": -2.248}, "vCPU_hours": 0.067, "longest_run": "Our DFT code, revPBE relaxation (5 atoms, 54 k-points, 5 steps): 12 s on 4 vCPUs (AMD EPYC)"}, {"method": "RPBE", "program": "our DFT code", "values": {"formation energy": -2.26}, "vCPU_hours": 0.054, "longest_run": "Our DFT code, RPBE single point (5 atoms, 54 k-points, spin-polarised): 9 s on 4 vCPUs (AMD EPYC)"}], "GGAs with dispersion forces": [{"method": "BEEF-vdW", "program": "VASP 6.6.1", "values": {"formation energy": -2.497}}, {"method": "optB86b-vdW", "program": "VASP 6.6.1", "values": {"formation energy": -2.543}}, {"method": "optB88-vdW", "program": "VASP 6.6.1", "values": {"formation energy": -2.604}}, {"method": "PBE+D3", "program": "our DFT code", "values": {"formation energy": -2.463}, "vCPU_hours": 0.043, "longest_run": "Our DFT code, PBE+D3 single point with band energies (5 atoms, 54 k-points, bands at 36 k-points): 10 s on 4 vCPUs (AMD EPYC)"}, {"method": "rev-vdW-DF2", "program": "VASP 6.6.1", "values": {"formation energy": -2.503}}, {"method": "revPBE+D3", "program": "our DFT code", "values": {"formation energy": -2.48}, "vCPU_hours": 0.044, "longest_run": "Our DFT code, revPBE+D3 single point (5 atoms, 54 k-points, spin-polarised): 9 s on 4 vCPUs (AMD EPYC)"}, {"method": "rVV10", "program": "VASP 6.6.1", "values": {"formation energy": -2.532}}, {"method": "vdW-DF-cx", "program": "VASP 6.6.1", "values": {"formation energy": -2.491}}, {"method": "vdW-DF2", "program": "VASP 6.6.1", "values": {"formation energy": -2.642}}, {"method": "vdW-DF3-opt2", "program": "VASP 6.6.1", "values": {"formation energy": -2.525}}], "meta-GGAs": [{"method": "LAK", "program": "VASP 6.6.1", "values": {"formation energy": -2.709}}, {"method": "MS2", "program": "VASP 6.6.1", "values": {"formation energy": -2.457}}, {"method": "revTPSS", "program": "VASP 6.6.1", "notes": ["In our tests this functional took one or more elements, which it isn't run on, to energies that seem too low by over 0.1 eV per atom. A compound could do the same."], "values": {"formation energy": -2.366}}, {"method": "r²SCAN", "program": "our DFT code", "values": {"formation energy": -2.623, "cohesive energy": 3.95}, "vCPU_hours": 0.051, "longest_run": "Our DFT code, r²SCAN relaxation (5 atoms, 54 k-points, 3 steps): 9 s on 4 vCPUs (AMD EPYC)"}, {"method": "r²SCAN", "program": "VASP 6.6.1", "values": {"formation energy": -2.617, "cohesive energy": 3.94}}, {"method": "r²SCAN", "program": "ABINIT 10.8.3", "values": {"formation energy": -2.621}}, {"method": "r²SCAN+D3", "program": "our DFT code", "values": {"formation energy": -2.689}, "vCPU_hours": 0.041, "longest_run": "Our DFT code, r²SCAN+D3 single point with band energies (5 atoms, 54 k-points, bands at 10 k-points): 9 s on 4 vCPUs (AMD EPYC)"}, {"method": "r²SCAN+D4", "program": "our DFT code", "values": {"formation energy": -2.662}, "vCPU_hours": 0.041, "longest_run": "Our DFT code, r²SCAN+D4 relaxation (5 atoms, 54 k-points, 4 steps): 8 s on 4 vCPUs (Intel Xeon)"}, {"method": "r²SCAN+rVV10", "program": "our DFT code", "values": {"formation energy": -2.691, "cohesive energy": 4.08}, "vCPU_hours": 0.044, "longest_run": "Our DFT code, r²SCAN+rVV10 relaxation (5 atoms, 54 k-points, 4 steps): 9 s on 4 vCPUs (Intel Xeon)"}, {"method": "r²SCAN-L", "program": "VASP 6.6.1", "notes": ["In our tests this functional took one or more elements, which it isn't run on, to energies that seem too low by over 0.1 eV per atom. A compound could do the same."], "values": {"formation energy": -2.54}}, {"method": "SCAN", "program": "VASP 6.6.1", "values": {"formation energy": -2.637}}], "hybrid functionals": [{"method": "B3LYP", "program": "our DFT code", "values": {"formation energy": -2.54}, "vCPU_hours": 0.15, "longest_run": "Our DFT code, r²SCAN single point with band energies (5 atoms, 54 k-points, bands at 36 k-points): 14 s on 4 vCPUs (Intel Xeon)"}, {"method": "HSE06", "program": "our DFT code", "values": {"formation energy": -2.446}, "vCPU_hours": 0.14, "longest_run": "Our DFT code, r²SCAN single point with band energies (5 atoms, 54 k-points, bands at 36 k-points): 13 s on 4 vCPUs (Intel Xeon)"}, {"method": "HSE06", "program": "VASP 6.6.1", "values": {"formation energy": -2.437}}, {"method": "HSE06+D3", "program": "our DFT code", "values": {"formation energy": -2.614}, "vCPU_hours": 0.12, "longest_run": "Our DFT code, r²SCAN+rVV10 single point with band energies (5 atoms, 54 k-points, bands at 10 k-points): 10 s on 4 vCPUs (AMD EPYC)"}, {"method": "HSEsol", "program": "our DFT code", "values": {"formation energy": -2.476}, "vCPU_hours": 0.27, "longest_run": "Our DFT code, HSEsol relaxation (5 atoms, 3×3×3 k-mesh, 4 steps): 42 s on 16 vCPUs (Intel Xeon)"}, {"method": "PBE0", "program": "our DFT code", "values": {"formation energy": -2.462}, "vCPU_hours": 0.13, "longest_run": "Our DFT code, PBE0 relaxation (5 atoms, 3×3×3 k-mesh, 4 steps): 11 s on 16 vCPUs (Intel Xeon)"}, {"method": "r²SCAN0", "program": "our DFT code", "values": {"formation energy": -2.659}, "vCPU_hours": 0.12, "longest_run": "Our DFT code, r²SCAN0 relaxation (5 atoms, 3×3×3 k-mesh, 2 steps): 11 s on 16 vCPUs (Intel Xeon)"}, {"method": "r²SCANh", "program": "our DFT code", "values": {"formation energy": -2.639}, "vCPU_hours": 0.16, "longest_run": "Our DFT code, r²SCANh single point (5 atoms, 32 k-points): 14 s on 16 vCPUs (Intel Xeon)"}]}, "without_a_value": [{"methods": ["AM05 in VASP"], "why": "It ran, and gave no value of this that we count. Its report says: Elemental Cl couldn't be calculated in AM05, so there is no formation energy."}, {"methods": ["OFR2 in VASP"], "why": "Our set-up doesn't run it."}], "notes_on_the_results": {"notes": ["The starting structure is the ideal cubic perovskite, at the Materials Project's calculated volume, with 5 atoms in the primitive cell."]}}